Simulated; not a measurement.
{"property": "XPS core-level shifts at a defect", "host": "4H-SiC", "formula": "SiC", "space_group": "P6_3mc", "defect": "an interstitial H next to an interstitial H", "symbol": "H_i–H_i(0)", "charge": 0, "series": ["Core-level shifts of the host's atoms around an interstitial guest next to an interstitial H in 4H-SiC"], "method": "Every value is calculated by DFT, and not measured, in the plane-wave PAW program VASP 6.6.1. The cell has 160 sites, on a lattice from r²SCAN in our DFT code, with one mean-value k-point, a cutoff of 410 eV and the PAW files C, H and Si_GW. The start is the lowest state of this charge in an earlier search of many sites, shapes and spins, in r²SCAN and HSE06. Its relaxation is in the meta-GGA r²SCAN, as a closed shell. That state's bonds, charges and core levels are used to choose at most three atoms, within 5.5 Å of the defect. On that structure, r²SCAN, the screened hybrid HSE06 and the GGA PBEsol give each one's binding energy as the difference of two total energies (ΔSCF), without and with a whole core hole. Its electron leaves the cell, the valence electrons relax, and the atoms and the other core electrons are held. The hole has no spin, and there is no spin–orbit coupling. Such an energy holds a constant of the PAW file, so only its shift is given, from a reference in the same supercell. Our own code aligns each cell with the perfect one by its far atoms' core levels, and takes out the potential of a charged defect's images, as Kumagai and Oba's point charges (Phys. Rev. B 89, 195205) in the crystal's calculated static permittivity. Bader charges are from critic2, with the smooth valence density summed in the whole density's basins, so they can differ from all-electron ones. The warm-ups start from neutral atoms' density, which in a charged cell draws a harmless warning from VASP's mixer (BRMIX).", "definitions": "A positive shift is to a higher binding energy. It's that between two peaks of one sample, with one Fermi level, in the limit of few defects. A defect that moves the Fermi level also moves all the peaks together, which isn't counted. A charged defect's own potential is counted, with no screening by free carriers or by a nearby defect of the other sign. The initial-state part is from the Kohn–Sham core level in the ground state, and the screening part is the rest, which is negative where the electrons screen the hole better than at the reference. The final state is the one that an SCF with a closed shell reached, and there are no satellites, widths or intensities. Few atoms lie beside a dilute defect, so a shift doesn't show that its peak could be seen. A small v is a vacancy.", "lab_check": "This method missed its lab check, whose mark was a mean miss of 25%. On 36 shifts of a host's atom with one or two known bonds changed, r²SCAN's mean miss was 0.63 eV, or 56% of the measured shifts' mean size (59% in HSE06 and 52% in PBEsol). Of the 34 that were measured at 0.3 eV or more, it gave 33 the right sign and 1 almost no shift, but it gave the smaller shift of Si–H in silicon the wrong sign. All are lines of O, C, Si, Ge or As, so no metal's line was checked, and none was measured at a lone defect in a bulk crystal. They are of the same bond at a surface, at an interface or in a film, where its strain, screening and charge differ. Our shift was too large in 13 of the 14 where our defect was charged (mostly O–H), and too small in 15 of the 22 where it was neutral. On 6 shifts between two forms of a guest, mostly in heavily doped or implanted samples, r²SCAN's mean miss was 2.55 eV (89%), with every sign right. Most of that miss is from two shifts in SiO₂ between forms of opposite charge, which it made about 2.5 times too large.", "known_error": "In our tests in r²SCAN, a cell about twice as large moved 35 shifts at 16 charged defects by a mean 0.02 eV (1.5% of their mean size) and at most 0.08, and 12 shifts at 6 neutral ones by a mean 0.04 eV (6%) and at most 0.15, at a deep defect in silicon. A cutoff of 600 eV with harder PAW files for the light elements moved 20 shifts by a mean 0.01 eV (0.7%). Like atoms' core levels in the perfect cells differ by up to 0.04 eV, and mostly by under 0.01, so a shift of under 0.1 eV means little. Searching 61 defects again, with three times the random moves, found a lower state at 7 of their 183 stable charges (4%).", "notes": ["H has no core level.", "In our tests on a few gas molecules, the frozen core of this PAW file for Si made Si 2p shifts about 10% larger than all-electron ΔSCF's in PySCF with bonds to F or Cl, and about 20% with bonds to O."], "lines": [{"line": "C 1s", "atom": "C6", "which": "of the C at and around the defect, the one with the largest initial-state shift, which is on or near a site of its own, 2.0 Å from the nearest part of the defect", "neighbours_in_r²SCAN": "4 Si at 1.87 to 1.92 Å", "Bader_charge_in_r²SCAN_e": -2.69, "against": "the line of C on the same kind of site in the perfect crystal", "shift_eV": {"r²SCAN": 0.06, "HSE06": 0.07, "PBEsol": 0.07}, "shift_from_the_mean_line_of_all_its_sites_eV": {"r²SCAN": 0.04, "HSE06": 0.05, "PBEsol": 0.05}, "agreement_between_methods": "The three methods agree that it's within 0.1 eV of zero. They span 0.01 eV.", "parts_in_r²SCAN_eV": {"initial_state": 0.12, "screening": -0.06}, "alignment_and_images_included_in_r²SCAN_eV": 0.03, "reference_sites_in_r²SCAN": [{"is_this_atom's": true, "share": 0.5, "neighbours": "4 Si at 1.88 to 1.90 Å", "Bader_charge_e": -2.73, "shift_from_the_mean_eV": -0.03}, {"share": 0.5, "neighbours": "4 Si at 1.89 Å", "Bader_charge_e": -2.73, "shift_from_the_mean_eV": 0.03}]}, {"line": "Si 2p", "atom": "Si4", "which": "of the Si at and around the defect, the one with the largest initial-state shift, which is on or near a site of its own, 1.9 Å from the nearest part of the defect", "neighbours_in_r²SCAN": "4 C at 1.87 to 1.92 Å", "Bader_charge_in_r²SCAN_e": 2.71, "against": "the line of Si on the same kind of site in the perfect crystal", "shift_eV": {"r²SCAN": 0.08, "HSE06": 0.08, "PBEsol": 0.07}, "shift_from_the_mean_line_of_all_its_sites_eV": {"r²SCAN": 0.09, "HSE06": 0.1, "PBEsol": 0.09}, "agreement_between_methods": "The three methods agree that it's within 0.1 eV of zero. They span 0.01 eV.", "parts_in_r²SCAN_eV": {"initial_state": 0.12, "screening": -0.04}, "alignment_and_images_included_in_r²SCAN_eV": 0.03, "reference_sites_in_r²SCAN": [{"share": 0.5, "neighbours": "4 C at 1.88 to 1.89 Å", "Bader_charge_e": 2.74, "shift_from_the_mean_eV": -0.02}, {"is_this_atom's": true, "share": 0.5, "neighbours": "4 C at 1.89 to 1.90 Å", "Bader_charge_e": 2.73, "shift_from_the_mean_eV": 0.02}]}], "structure_in_r²SCAN": {"shape": "One H lies between the sites, with 1 H at 0.75 Å, 3 C at 1.97 to 1.98 Å and 6 Si at 2.13 to 2.29 Å. One H lies between the sites, with 1 H at 0.75 Å, 3 Si at 1.84 to 1.85 Å and 3 C at 2.06 to 2.07 Å. Those two atoms are 0.75 Å apart.", "largest_force_eV_per_Å": 0.02, "triplet_above_the_closed_shell_at_this_structure_and_k_point_eV": 3.03, "nearest_and_most_shifted_atoms": {"columns": "atom, x, y and z (Å from the defect's middle), Bader charge (e), and initial-state shift (eV; C 1s and Si 2p) from its own site in the perfect crystal, or for one of the defect's own atoms from its reference", "rows": ["H1 -0.001 0.007 0.373 +0.10 –", "H2 0.002 -0.007 -0.372 -0.25 –", "Si3 0.000 -1.813 -0.747 +2.71 +0.11", "Si4 1.569 0.904 -0.747 +2.71 +0.12", "Si5 -1.569 0.904 -0.748 +2.71 +0.11", "C6 -1.561 0.899 1.169 -2.69 +0.12", "C7 1.561 0.900 1.170 -2.69 +0.12", "C8 -0.001 -1.805 1.169 -2.69 +0.11", "C9 1.561 -0.902 -1.384 -2.69 +0.01", "C10 -1.561 -0.903 -1.386 -2.69 +0.01", "C11 -0.001 1.802 -1.385 -2.69 +0.00", "Si12 0.001 1.797 1.792 +2.72 +0.08", "Si13 -1.557 -0.901 1.792 +2.72 +0.08", "Si14 1.557 -0.901 1.791 +2.72 +0.08", "Si15 1.544 -0.894 -3.262 +2.74 -0.04", "Si16 -1.543 -0.894 -3.263 +2.74 -0.04"]}, "primitive_cell_Å": ["3.0779 0.0000 0.0000", "-1.5390 2.6655 0.0000", "0.0000 0.0000 10.0772"], "supercell_matrix": [[0, 4, 0], [2, -1, -1], [-5, -2, 0]], "nearest_image_Å": 12.3}, "run_times": ["r²SCAN relaxation in VASP, with core levels and a triplet's single point (162 atoms): 434 s on 16 vCPUs (AMD EPYC).", "r²SCAN relaxation of the perfect cell in VASP, with core levels and Bader charges (160 atoms): 369 s on 16 vCPUs (AMD EPYC).", "r²SCAN single points without a core hole and with each, in VASP, from a semilocal warm-up, 3 runs (160 to 162 atoms): 379 to 768 s each on 16 vCPUs (AMD EPYC).", "HSE06 single point without a core hole, in VASP, from a semilocal warm-up, 2 runs (160 to 162 atoms): 651 to 686 s each on 16 vCPUs (AMD EPYC).", "HSE06 single point with a core hole, in VASP, from a semilocal warm-up, 6 runs (160 to 162 atoms): 391 to 755 s each on 16 vCPUs (AMD EPYC).", "PBEsol single points without a core hole and with each, in VASP, from a semilocal warm-up, 3 runs (160 to 162 atoms): 191 to 446 s each on 16 vCPUs (AMD EPYC).", "PBEsol single point without a core hole, in VASP, from a semilocal warm-up (160 atoms): 72 s on 16 vCPUs (AMD EPYC).", "r²SCAN single point in VASP, and its Bader charges in critic2, 2 runs (160 to 162 atoms): 148 to 228 s each on 16 vCPUs (AMD EPYC)."]}